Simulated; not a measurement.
{"formula": "Ti2MnIr2AgGa2", "space_group": "P-4m2", "property": "orbital make-up of the electronic states", "method": {"name": "r²SCAN, with Löwdin's projections of the states", "program": "our DFT code", "known_error": "In our tests on 61 crystals, our DFT code and VASP agreed within 0.05 eV on a centre and 1 point on a share nine times in ten, but another choice of orbitals often changes a share by 10 to 60% of itself, and typically moves a centre by 0.1 eV, or by 0.3 for an early metal's d and 0.7 for a metal's p."}, "notes": ["Our DFT code projects the states on free atoms' orbitals, made orthogonal by Löwdin's method, and our own script averages over energy, so counts and shares are approximate.", "A shell's centre is the mean energy of the middle 80% of its filled states, over all its element's atoms, and its marks are the means around their 10% and 90% points. Its count includes its share of the bonds, so a formally empty shell has one too.", "Energies are from the Fermi level, and states are counted down to −12 eV, or −17 for Ti 3d, Ga 4s and Ga 4p. A shell may have gaps between its marks, so its centre is a mean and needn't be a level. Weight in a distant band can pull a mark far out, and the centre too.", "Densities of states are of both spins, and are converged to about 5%, except beside narrow peaks and in dips. Those at the Fermi level are averaged over about 0.1 eV, so beside a steep edge they take in its tail.", "The rest of the states lies in shells that aren't named, such as most elements' outer s, or in no orbital, as between the atoms. Most metals' empty p shells aren't projected on, so their neighbours' counts and shares take in part of that weight.", "These states are calculated without spin–orbit coupling, which would split Ir 5d.", "The remaining notes are on the crystal's structure and ground state.", "r²SCAN can give a metal moments that are too large, or that the real one lacks, and can choose the wrong order."], "structure": {"cell": {"a": 4.433, "c": 6.001}, "sites": [["Ti", "2g", 0, 0.5, 0.2439], ["Mn", "1a", 0, 0, 0], ["Ir", "1b", 0.5, 0.5, 0], ["Ir", "1d", 0, 0, 0.5], ["Ag", "1c", 0.5, 0.5, 0.5], ["Ga", "2g", 0, 0.5, 0.755]], "relaxed_in": "r²SCAN", "starting_structure": "a calculated one from the Open Quantum Materials Database"}, "values": {"filled_shells": {"Ti 3d": {"electrons_per_atom": 2.9, "centre_eV": -2.31, "lower_mark_eV": -5.5, "upper_mark_eV": -0.3}, "Mn 3d": {"electrons_per_atom": 5.7, "centre_eV": -2.81, "lower_mark_eV": -4.5, "upper_mark_eV": -0.7}, "Ir 5d": {"electrons_per_atom": 8.0, "centre_eV": -3.2, "lower_mark_eV": -5.1, "upper_mark_eV": -1.6}, "Ag 4d": {"electrons_per_atom": 9.7, "centre_eV": -5.85, "lower_mark_eV": -6.7, "upper_mark_eV": -3.8}, "Ga 4s": {"electrons_per_atom": 1.2, "centre_eV": -7.71, "lower_mark_eV": -9.4, "upper_mark_eV": -2.8}, "Ga 4p": {"electrons_per_atom": 2.7, "centre_eV": -3.82, "lower_mark_eV": -6.6, "upper_mark_eV": -0.8}}, "states_at_the_fermi_level_per_eV_per_atom": 0.5, "mean_states_per_eV_per_atom_in_ranges_from_the_fermi_level": {"−1.5 to 0 eV": 0.56, "−0.3 to 0 eV": 0.56, "0 to 0.3 eV": 0.39, "0 to 1.5 eV": 0.59}, "shares_at_the_fermi_level_percent": {"Ti 3d": 40, "Ir 5d": 19, "Ga 4p": 16, "Mn 3d": 15, "Ag 4d": 3, "Ga 4s": 1, "the rest": 6}, "states_at_the_fermi_level_per_eV_per_atom_of_its_element": {"Ti 3d": 0.8, "Mn 3d": 0.59, "Ir 5d": 0.38, "Ag 4d": 0.14, "Ga 4s": 0.022, "Ga 4p": 0.31}}, "ground_state": {"method": "r²SCAN", "program": "our DFT code", "energy_above_hull_meV_per_atom": 130, "magnetic_order": "antiferromagnetic"}, "notes_on_the_results": {"notes": ["Within 1.5 eV of the Fermi level the density of states, per eV and atom and averaged over about 0.1 eV, is highest (1.18) at the upper end of that range. Within 1.5 eV of the Fermi level it is lowest (0.29) at +0.25 eV."]}, "run_times": {"this_property": ["Our DFT code, r²SCAN single point with density of states (16 atoms, 7×7×7 k-mesh, 12×12×12 k-mesh for the density of states, spin-polarised): 79 s on 16 vCPUs (AMD EPYC)."]}}